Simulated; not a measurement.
{"formula": "CuP10", "space_group": "P-1", "property": "point defect", "of": {"defect": "C on P's site", "site": ["P", "2i", 0.1725, 0.1276, 0.0086]}, "method": {"name": "HSE06 supercell at one k-point, with the atoms held where r²SCAN+rVV10 left them after a search in PBEsol, and corrected for its size", "program": "VASP 6.6.1, with our DFT code for the band gap and the permittivities, and pydefect 0.10.1 for the correction"}, "notes": ["Only the nearest neighbours are listed, so longer bonds may be left out.", "The remaining notes are on the crystal's structure and ground state.", "The gap in r²SCAN+rVV10 is typically 20 to 30% too narrow, by our tests."], "caution": "Some of these results are doubtful; see the notes after them.", "values": {"host_band_gap_eV": 1.67, "stable_charges": [0, -1], "transition_levels": [{"charges": "0/-1", "above_valence_band_eV": null, "below_conduction_band_eV": null}]}, "structure": {"cell": {"a": 7.114, "b": 11.495, "c": 11.83, "alpha": 68.08, "beta": 83.5, "gamma": 84.02}, "sites": [["Cu", "2i", 0.2294, 0.1176, 0.468], ["Cu", "2i", 0.2262, 0.823, 0.7524], ["P", "2i", 0.0542, 0.3203, 0.9201], ["P", "2i", 0.0547, 0.5482, 0.6916], ["P", "2i", 0.0619, 0.8305, 0.462], ["P", "2i", 0.0672, 0.1018, 0.2005], ["P", "2i", 0.1626, 0.8968, 0.2638], ["P", "2i", 0.1672, 0.6307, 0.5004], ["P", "2i", 0.1725, 0.1276, 0.0086], ["P", "2i", 0.1848, 0.355, 0.7338], ["P", "2i", 0.2258, 0.4393, 0.9776], ["P", "2i", 0.2491, 0.2044, 0.259], ["P", "2i", 0.2504, 0.9054, 0.5453], ["P", "2i", 0.239, 0.6117, 0.795], ["P", "2i", 0.4796, 0.4271, 0.2918], ["P", "2i", 0.4892, 0.6497, 0.0567], ["P", "2i", 0.4766, 0.9063, 0.2677], ["P", "2i", 0.4881, 0.1594, 0.5327], ["P", "2i", 0.4794, 0.6381, 0.5127], ["P", "2i", 0.4849, 0.1471, 0.0131], ["P", "2i", 0.4925, 0.8862, 0.7923], ["P", "2i", 0.5002, 0.6278, 0.2487]], "relaxed_in": "r²SCAN+rVV10", "starting_structure": "a calculated one from the Materials Project"}, "ground_state": {"method": "r²SCAN+rVV10", "program": "our DFT code", "energy_above_hull_meV_per_atom": 0, "magnetic_order": "none"}, "notes_on_the_results": {"notes": ["Charges from +1 to −1 were calculated, in a supercell of 88 atoms whose images lie 12.9 Å apart. There, at one mean-value k-point, away from Γ, VASP relaxed nine defect structures with PBEsol, and then, with r²SCAN+rVV10, the best at each charge that the defect held. A relaxation stops, often at its first step in the second functional, once it is predicted to gain under 4 meV more in the first or 8 meV in the second, and that gain is counted. One that runs out of steps may have up to 50 meV left. The size correction (after Kumagai and Oba) uses a static permittivity of 7.8 to 12.4 by axis. Of three sites it is on the one that is lowest at a charge of −1, by 0.02 and 0.25 eV in PBEsol. Its other charges were started only there, and on another site its levels may differ. Of the 20 sites that P has, only three were calculated.", "VASP then ran HSE06 on two of the defect's structures and on the perfect cell, with the atoms held. Those are the states that were stable in r²SCAN or might become so, and the hybrid hasn't tested any other charge. The valence-band top is the perfect cell's highest level, moved by r²SCAN's step from its k-point to the true top, and the gap of 1.7 eV is HSE06's by our DFT code.", "A carrier is widely spread in the hybrid. In so small a cell its exchange with itself and the size correction then make its level too deep, so that isn't settled. In our tests such acceptors came out 0.15 to 0.35 eV deeper than measured.", "As the Fermi level rises through the gap, the defect's charge goes from 0 to −1. (0/−1) isn't settled, and came out 0.51 eV above the valence-band top and 1.16 eV below the conduction-band bottom. No positive state was found to be stable in the gap.", "Counting from the valence-band top, the study from r²SCAN+rVV10's energies, in the same gap, has (0/−1) at 0.30 eV.", "At a charge of −1, it has 3 P at 1.78 Å, where P had 3 P at 2.19 to 2.27 Å, and lies 0.6 Å off the site. At a charge of 0, with one unpaired electron and 58% of the atoms' spin on two P and one Cu, it has 3 P at 1.77 to 1.80 Å, where P had 3 P at 2.19 to 2.27 Å, and lies 0.6 Å off the site.", "At a charge of 0 a carrier has a wide orbital, which in so small a cell gains up to 0.07 eV too much by exchange with itself, so it may be bound that much less."], "on_the_method": {"known_error": "Only two deep acceptors' levels were checked, which were 0.06 and 0.13 eV deeper than measured."}}, "run_times": {"this_property": ["Our DFT code, r²SCAN single point, 2 runs (44 atoms): 15 s (12 k-points) and 27 s (54 k-points) on 16 vCPUs (AMD EPYC).", "Our DFT code, r²SCAN single point with band energies, 3 runs (44 atoms, 12 k-points): from 28 s (bands at 45 k-points) to 51 s (bands at 84 k-points) on 16 vCPUs (AMD EPYC), summing to 1.9 min.", "Our DFT code, HSE06 single point with band energies (44 atoms, 8 k-points, bands at 5 k-points): 7.0 min on 32 vCPUs (AMD EPYC).", "Our DFT code, r²SCAN single point with band energies (44 atoms, 24 k-points, bands at 4 k-points): 15 s on 16 vCPUs (AMD EPYC).", "Our DFT code, r²SCAN DFPT Γ-point phonons, permittivity and Born charges with their ground state (44 atoms, 36 k-points, further k-points of its own for the field's response): 10 min on 16 vCPUs (AMD EPYC).", "pydefect, finite-size charge corrections, 9 runs: 2 to 3 s each on 4 vCPUs (AMD EPYC), summing to 21 s.", "Its runs, timed or not, include those on the perfect crystal, and the semilocal search for the defect's structures."]}}